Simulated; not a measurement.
{"formula": "Rb3AsCl6", "space_group": "P2_1/c", "property": "relaxed structure and formation energy", "method": {"name": "r²SCAN+rVV10", "program": "dft"}, "notes": ["A learned potential took the relaxation's first steps, and DFT finished it. No distortion of lower symmetry was looked for, except any that an order of spins or orbitals brings, so the crystal may be unstable against one.", "The hull is built from a list of measured and predicted phases of these elements, in the same method. Most of those were relaxed by a learned potential and then loosely by DFT, which in a few left the potential's cell as it was.", "A label such as Rb1 counts that element's sites, in the structure's order.", "The formation energy is relative to bcc Rb, grey As and Cl₂ molecules.", "The gap of a halide in r²SCAN+rVV10 is typically 25 to 35% too narrow, by our tests."], "caution": "Some of these results are doubtful; see the notes after them.", "structure": {"cell": {"a": 7.333, "b": 7.978, "c": 13.042, "beta": 124.62}, "sites": [["Rb", "2a", 0, 0, 0], ["Rb", "4e", 0.2828, 0.081, 0.7524], ["As", "2d", 0.5, 0, 0.5], ["Cl", "4e", 0.1734, 0.034, 0.2802], ["Cl", "4e", 0.2645, 0.6627, 0.0479], ["Cl", "4e", 0.4034, 0.2292, 0.0578]], "relaxed_in": "r²SCAN+rVV10", "before_relaxation": {"source": "a calculated one from the Alexandria database", "space_group": "P2_1/c", "cell": {"a": 7.675, "b": 8.045, "c": 13.348, "beta": 124.46}, "sites": [["Rb", "2a", 0, 0, 0], ["Rb", "4e", 0.2742, 0.0686, 0.7512], ["As", "2d", 0.5, 0, 0.5], ["Cl", "4e", 0.1791, 0.0366, 0.2847], ["Cl", "4e", 0.2842, 0.672, 0.0509], ["Cl", "4e", 0.3989, 0.2368, 0.0611]]}}, "values": {"formation_energy_eV_per_atom": -1.733, "energy_above_hull_meV_per_atom": 40, "cohesive_energy_eV_per_atom": 3.08, "band_gap_eV": 3.8, "gap_is_direct": false, "least_direct_gap_eV": 3.85, "density_g_per_cm3": 2.88, "volume_Å3_per_atom": 31.39, "magnetic_order": "none", "dimensions_of_bonding": 3, "is_polar": false, "nearest_neighbours_Å": {"As–Cl": 2.49, "Rb–Cl": 3.13}, "neighbours": {"Rb1": "6 Cl (2 at 3.13, 2 at 3.16 and 2 at 3.18 Å) [RbCl₆ octahedron, angles 87 to 93°]", "Rb2": "8 Cl at 3.24 to 3.75 Å [1 more Cl at 4.34 Å]", "As": "6 Cl (2 at 2.49, 2 at 2.51 and 2 at 2.52 Å) [AsCl₆ octahedron]", "Cl1": "1 As at 2.49 Å and 3 Rb (1 at 3.13, 1 at 3.25 and 1 at 3.26 Å)", "Cl2": "1 As at 2.51 Å and 4 Rb at 3.16 to 3.74 Å", "Cl3": "1 As at 2.52 Å and 4 Rb at 3.18 to 3.75 Å"}, "lowest_mixture_of_other_formulas": [{"formula": "Rb3As2Cl9", "space_group": "P-3m1", "share_of_atoms": 0.7, "formation_energy_eV_per_atom": -1.555, "structure_is_from": "OQMD"}, {"formula": "RbCl", "space_group": "Pm-3m", "share_of_atoms": 0.3, "formation_energy_eV_per_atom": -2.282, "structure_is_from": "the Materials Project"}], "energy_above_that_mixture_meV_per_atom": 40}, "notes_on_the_results": {"notes": ["The RbCl in the mixture lies 5 meV per atom below its usual form, which is in space group Fm-3m (COD 9009736).", "Learned potentials relaxed some other structures of this formula and put them higher, and DFT didn't calculate them, so one may still be lower.", "No moments survive from a start with parallel spins.", "The band gap is indirect, from the zone-boundary point k = (0, 0.5, 0.5) to the zone-boundary point k = (0.5, 0, −1). The least direct gap lies at the zone-boundary point k = (0.5, 0, −1). Here k is in the reciprocal axes of the conventional cell."], "on_the_method": {"known_error": "On compounds with a large volume per atom in our tests, it missed measured formation enthalpies by 0.06 eV per atom and volumes by 1.7% on average. Its competing phases and elements may have used any of our builds. Put on one zero, their energies agreed within 0.13 meV per atom in nine of ten, but about one magnetic run in fifty ended in another state."}}, "run_times": {"relaxation_and_ground_state": ["The learned potential PET-MAD, first guess at the structure, which DFT may not use (20 atoms): 10 s on 4 vCPUs (AMD EPYC).", "r²SCAN+rVV10 single point, 2 runs (20 atoms): 10 s (18 k-points, spin-polarised) and 12 s (72 k-points) on 16 vCPUs (Intel Xeon).", "r²SCAN+rVV10 relaxation (20 atoms, 18 k-points, 5 steps): 11 s on 16 vCPUs (Intel Xeon).", "r²SCAN+rVV10 single point with band energies, 2 runs (20 atoms, 24 k-points): 6 s (bands at 34 k-points) and 26 s (bands at 70 k-points) on 16 vCPUs.", "Together these used 18 vCPU-minutes."]}}